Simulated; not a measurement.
{"formula": "Na2CaGeCl6", "space_group": "R3", "property": "relaxed structure and formation energy", "method": {"name": "r²SCAN+rVV10", "program": "dft"}, "notes": ["A learned potential took the relaxation's first steps, and DFT finished it. No distortion of lower symmetry was looked for, except any that an order of spins or orbitals brings, so the crystal may be unstable against one.", "The hull is built from a list of measured and predicted phases of these elements, in the same method. Most of those were relaxed by a learned potential and then loosely by DFT, which in a few left the potential's cell as it was.", "A label such as Na1 counts that element's sites, in the structure's order.", "The formation energy is relative to bcc Na, fcc Ca, diamond Ge and Cl₂ molecules.", "Our list of phases has no other structure of this formula, so none was compared.", "The gap of a halide in r²SCAN+rVV10 is typically 25 to 35% too narrow, by our tests."], "structure": {"cell": {"a": 6.878, "c": 18.422}, "sites": [["Na", "3a", 0, 0, 0], ["Na", "3a", 0, 0, 0.4989], ["Ca", "3a", 0, 0, 0.1985], ["Ge", "3a", 0, 0, 0.6968], ["Cl", "9b", 0.0335, 0.3502, 0.7693], ["Cl", "9b", 0.0365, 0.6776, 0.2709]], "relaxed_in": "r²SCAN+rVV10", "before_relaxation": {"source": "a calculated one from the Alexandria database", "space_group": "R3", "cell": {"a": 7.008, "c": 18.74}, "sites": [["Na", "3a", 0, 0, 0], ["Na", "3a", 0, 0, 0.4987], ["Ca", "3a", 0, 0, 0.2], ["Ge", "3a", 0, 0, 0.6982], ["Cl", "9b", 0.0392, 0.349, 0.7716], ["Cl", "9b", 0.0422, 0.6847, 0.2731]]}}, "values": {"formation_energy_eV_per_atom": -1.95, "energy_above_hull_meV_per_atom": 40, "cohesive_energy_eV_per_atom": 3.59, "band_gap_eV": 4.37, "gap_is_direct": false, "least_direct_gap_eV": 4.41, "density_g_per_cm3": 2.45, "volume_Å3_per_atom": 25.16, "magnetic_order": "none", "dimensions_of_bonding": 3, "is_polar": true, "nearest_neighbours_Å": {"Ge–Cl": 2.66, "Ca–Cl": 2.7, "Na–Cl": 2.72}, "neighbours": {"Na1": "6 Cl (3 at 2.72 and 3 at 2.84 Å) [NaCl₆ octahedron, angles 81 to 103°]", "Na2": "6 Cl (3 at 2.73 and 3 at 2.84 Å) [NaCl₆ octahedron, angles 79 to 103°]", "Ca": "6 Cl (3 at 2.70 and 3 at 2.76 Å) [CaCl₆ octahedron, angles 83 to 98°]", "Ge": "6 Cl (3 at 2.66 and 3 at 2.69 Å) [GeCl₆ octahedron, angles 84 to 97°]", "Cl1": "1 Ge at 2.66 Å, 2 Na at 2.73 and 2.84 Å and 1 Ca at 2.76 Å", "Cl2": "1 Ge at 2.69 Å, 1 Ca at 2.70 Å and 2 Na at 2.72 and 2.84 Å"}, "shortest_distances_of_other_pairs_Å": {"Na–Ge": 3.64, "Na–Ca": 3.66}, "lowest_mixture_of_other_formulas": [{"formula": "NaCl", "space_group": "Fm-3m", "share_of_atoms": 0.4, "formation_energy_eV_per_atom": -2.147, "structure_is_from": "the Materials Project"}, {"formula": "CaCl2", "space_group": "Pbca", "share_of_atoms": 0.3, "formation_energy_eV_per_atom": -2.808, "structure_is_by_analogy": true}, {"formula": "GeCl4", "space_group": "P2_1/c", "share_of_atoms": 0.25, "formation_energy_eV_per_atom": -1.155, "structure_is_from": "the Materials Project"}, {"formula": "Ge", "share_of_atoms": 0.05}], "energy_above_that_mixture_meV_per_atom": 40}, "notes_on_the_results": {"notes": ["Through its 6 Cl, Na1 shares a face with 1 Ca, edges with 3 Ge, and corners with 6 Na (Na–Cl–Na 128 to 130°) and 3 Ca. Through its 6 Cl, Na2 shares a face with 1 Ge, edges with 3 Ca, and corners with 6 Na (Na–Cl–Na 128 to 130°) and 3 Ge. Through its 6 Cl, Ca shares a face with 1 Na, edges with 3 Na, and corners with 3 Na and 6 Ge. Through its 6 Cl, Ge shares a face with 1 Na, edges with 3 Na, and corners with 3 Na and 6 Ca.", "The CaCl₂ in the mixture lies 10 meV per atom below a measured form, which is in space group Pnnm (COD 1011280).", "No moments survive from a start with parallel spins.", "The band gap is indirect, from the zone-boundary point k = (0, 0, 1.5) to a point near k = (0.34, 0.11, 0.37). The least direct gap lies at the zone-boundary point k = (0, 0, 1.5). Here k is in the reciprocal axes of the conventional cell."], "on_the_method": {"known_error": "On compounds with a large volume per atom in our tests, it missed measured formation enthalpies by 0.06 eV per atom and volumes by 1.7% on average. Its competing phases and elements may have used any of our builds. Put on one zero, their energies agreed within 0.13 meV per atom in nine of ten, but about one magnetic run in fifty ended in another state."}}, "run_times": {"relaxation_and_ground_state": ["The learned potential PET-MAD, first guess at the structure, which DFT may not use (10 atoms): 13 s on 4 vCPUs (AMD EPYC).", "r²SCAN+rVV10 single point, 2 runs (10 atoms): 13 s (50 k-points, spin-polarised) and 23 s (196 k-points) on 4 vCPUs (Intel Xeon).", "r²SCAN+rVV10 relaxation (10 atoms, 50 k-points, 8 steps): 13 s on 16 vCPUs (Intel Xeon).", "r²SCAN+rVV10 single point with band energies, 3 runs (10 atoms, 50 k-points): from 13 s (bands at 13 k-points) to 30 s (bands at 41 k-points) on 4 vCPUs (Intel Xeon), summing to 58 s.", "Together these used 11 vCPU-minutes."]}}